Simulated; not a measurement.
{"formula": "SrLaGaO4", "space_group": "I4mm", "property": "point defect", "of": {"defect": "Li on Sr's site"}, "method": {"name": "DD-RSH-CAM supercell at one k-point, with the atoms held where r²SCAN left them after a search in PBEsol, and corrected for its size", "program": "VASP 6.6.1, with our DFT code for the band gap and the permittivities, and pydefect 0.10.1 for the correction", "known_error": "Four deep acceptors' levels were 0.4 to 1.2 eV deeper than measured."}, "notes": ["Charges from +1 to −1 were calculated, in a supercell of 63 atoms whose images lie 10.3 Å apart. There, at one mean-value k-point, away from Γ, VASP relaxed ten defect structures with PBEsol, and then, with r²SCAN, the best at each charge that the defect held. A relaxation stops, often at its first step in the second functional, once it is predicted to gain under 4 meV more in the first or 8 meV in the second, and that gain is counted. One that runs out of steps may have up to 50 meV left. The size correction (after Kumagai and Oba) uses a static permittivity of 21 to 29 by axis.", "VASP then ran DD-RSH-CAM on four of the defect's structures and on the perfect cell, with the atoms held. Those are the states that were stable in r²SCAN or might become so, and the hybrid hasn't tested any other charge. The valence-band top is the perfect cell's highest level, moved by r²SCAN's step from its k-point to the true top, and the gap of 5.9 eV is DD-RSH-CAM's by our DFT code. DD-RSH-CAM's share of exact exchange falls from 100% at short range to 24% at long range, which is the inverse of the crystal's electronic permittivity, and is half way between at 0.3 Å.", "This Li has no valence electron left to give once the defect's charge is −1, so at +1 the further holes are on the host's atoms. Only the nearest neighbours are listed, so longer bonds may be left out.", "The remaining notes are on the crystal's structure and ground state.", "The gap in r²SCAN is typically 20 to 30% too narrow, by our tests."], "caution": "Some of these results are doubtful; see the notes after them.", "values": {"host_band_gap_eV": 5.92, "stable_charges": [1, 0, -1], "transition_levels": [{"charges": "+1/0", "above_valence_band_eV": 1.28, "below_conduction_band_eV": 4.64}, {"charges": "0/-1", "above_valence_band_eV": 2.01, "below_conduction_band_eV": 3.91}]}, "structure": {"cell": {"a": 3.849, "c": 12.575}, "sites": [["Sr", "2a", 0, 0, 0], ["La", "2a", 0, 0, 0.2836], ["Ga", "2a", 0, 0, 0.6353], ["O", "2a", 0, 0, 0.4739], ["O", "2a", 0, 0, 0.8068], ["O", "4b", 0, 0.5, 0.147]], "relaxed_in": "r²SCAN", "starting_structure": "a calculated one from the Materials Project"}, "ground_state": {"method": "r²SCAN", "program": "our DFT code", "energy_above_hull_meV_per_atom": 0, "magnetic_order": "none"}, "notes_on_the_results": {"notes": ["As the Fermi level rises through the gap, the defect's charge goes from +1 to 0, then −1. (+1/0) lies 1.28 eV above the valence-band top and 4.64 eV below the conduction-band bottom. (0/−1) lies 2.01 eV above the valence-band top and 3.91 eV below the conduction-band bottom.", "Counting from the valence-band top, the study from r²SCAN's energies, in HSE06's gap of 4.8 eV, has (+1/0) unsettled at 0.25 eV; (0/−1) at 1.10 eV. That puts (0/−1) 3.69 eV below HSE06's conduction-band bottom. That study's energy at a charge of 0 isn't plain r²SCAN's, whose self-interaction tends to spread a carrier. The trapped hole's energy is taken from its orbital, as calculated in the same structure without that carrier.", "At a charge of −1, it has 4 O at 2.07 to 2.41 Å, where Sr had 9 O at 2.43 to 2.74 Å (of which 5 O are now 3.04 to 3.44 Å away), and lies 0.8 Å off the site. At a charge of 0, with one unpaired electron and 86% of the atoms' spin on one O, it has 4 O at 2.11 to 2.21 Å, where Sr had 9 O at 2.43 to 2.74 Å (of which 5 O are now 2.95 to 3.56 Å away), and lies 0.9 Å off the site. At a charge of +1, it has 4 O at 2.06 to 2.38 Å, where Sr had 9 O at 2.43 to 2.74 Å (of which 5 O are now 3.01 to 3.30 Å away), and lies 0.6 Å off the site, and one O atom has moved 0.8 Å off its site, and two O have formed a bond of 1.53 Å.", "At a charge of +1, DD-RSH-CAM leaves a force of 1.1 eV/Å, net of any in the perfect cell, on an atom, so that state might gain up to some tenths of an eV by relaxing. With self-interaction taken out, the study in r²SCAN traps a hole 1.10 eV from the valence-band top, at a charge of 0. Methods can differ by half an eV or more on such a carrier, even on one structure.", "Much of the conduction-band bottom lies on La, whose 4f levels r²SCAN misplaces, so the defect's levels are less sure than usual.", "In the study in r²SCAN, the last hole at a charge of +1 is bound hardly more deeply, if at all, than one that traps itself in the perfect crystal, which gains 0.59 eV with its self-interaction avoided. So it may belong or pass to the host, and that charge may not be stable. In our tests on nine oxides of Zn, Cd or main-group metals, DD-RSH-CAM's gap was always wider than the measured one, by 0.7 eV on average. So this gap may be too wide, and levels may lie nearer one edge or both than is given."]}, "run_times": {"this_property": ["Our DFT code, r²SCAN DFPT permittivity and Born charges with their ground state (7 atoms, 100 k-points, further k-points of its own for the field's response): 19 s on 4 vCPUs (AMD EPYC).", "Our DFT code, RPA@r²SCAN dielectric matrix at one q-point with its ground state (7 atoms, 9 k-points, 836 empty bands, 150 eV screening cutoff): 17 s on 4 vCPUs (Intel Xeon).", "Our DFT code, DD-RSH-CAM single point (7 atoms, 75 k-points): 23 s on 16 vCPUs (Intel Xeon).", "Our DFT code, DD-RSH-CAM's screened stand-in single point with band energies (7 atoms, 75 k-points, bands at 4 k-points): 34 s on 16 vCPUs (Intel Xeon).", "Our DFT code, r²SCAN single point (7 atoms, 100 k-points): 5 s on 4 vCPUs (Intel Xeon).", "Our DFT code, HSE06 single point with band energies (7 atoms, 75 k-points, bands at 4 k-points): 23 s on 16 vCPUs (Intel Xeon).", "Our DFT code, r²SCAN single point with band energies (7 atoms, 243 k-points, bands at 4 k-points): 5 s on 4 vCPUs (Intel Xeon).", "Our DFT code, r²SCAN DFPT Γ-point phonons, permittivity and Born charges with their ground state (7 atoms, 100 k-points, further k-points of its own for the field's response): 29 s on 4 vCPUs (AMD EPYC).", "pydefect, finite-size charge corrections, 24 runs: 2 to 5 s each on 4 vCPUs, summing to 63 s.", "Its runs, timed or not, include those on the perfect crystal, and the semilocal search for the defect's structures."]}}